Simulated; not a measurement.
{"formula": "Ca2YPt9", "space_group": "R-3m", "property": "optical response and colour of a metal", "method": {"name": "r²SCAN", "program": "dft", "known_error": "In our tests on 21 metals, its reflectance near 633 nm missed the measured one by 4 percentage points in the median, but by 19 to 28 in copper, TiN and AuAl₂, and in an earlier test by 38 in VN."}, "notes": ["The spectrum is that of independent particles, without local fields or spin–orbit coupling. The free electrons' damping isn't calculated, but taken as 0.1 eV. The transitions between bands are smeared by 0.1 eV, and their lifetimes, which would smooth peaks and dips, are left out.", "A reflectance is a flat surface's at normal incidence, and the colour is that of its mirror reflection in daylight. They and ε are means over polarisations. The film is free-standing and has that mean ε, and the sunlight is AM1.5G. The sphere is far smaller than the wavelength, and a value for a range is a mean over photon energy.", "The lowest plasmon is taken as the first energy at which ε₁ rises through zero with an ε₂ under 2, or under 5 if that zero is sharp."], "structure": {"cell": {"a": 5.346, "c": 26.621}, "sites": [["Ca", "6c", 0, 0, 0.1419], ["Y", "3a", 0, 0, 0], ["Pt", "3b", 0, 0, 0.5], ["Pt", "6c", 0, 0, 0.3327], ["Pt", "18h", 0.1654, 0.8346, 0.249]], "relaxed_in": "r²SCAN", "starting_structure": "a calculated one from the Alexandria database"}, "values": {"unscreened_plasma_energy_of_free_electrons_eV": 3.69, "least_unscreened_plasma_energy_over_polarisations_eV": 2.85, "polarisation_of_plasmon_and_onset": "across c", "lowest_plasmon_eV": null, "interband_onset_eV": null, "reflectance_percent": {"450 nm": 55, "550 nm": 62, "633 nm": 63, "650 nm": 64}, "permittivity_at_633_nm": {"ε1": -9.3, "ε2": 22}, "interband_ε2": {"0.5 eV": 72, "0.75 eV": 58, "1 eV": 49, "1.25 eV": 41, "1.5 eV": 35, "2 eV": 21, "3 eV": 12, "5 eV": 5.9}, "plasmonic_quality_−ε1/ε2_at_633_nm": 0.42, "colour_CIELAB": {"L*": 83, "a*": -1, "b*": 5, "C*": 5}, "sunlight_absorbed_by_an_opaque_piece_percent": 35, "daylight_through_a_10_nm_film_percent": 22, "width_of_hyperbolic_range_eV": 0.0, "absorption_of_a_small_sphere_in_water_um2_per_um3": {"400 to 700 nm": 16, "700 to 1350 nm": 4.1}, "mean_interband_ε2_from_800_to_2500_nm": 49}, "ground_state": {"method": "r²SCAN", "program": "dft", "energy_above_hull_meV_per_atom": 21, "magnetic_order": "none"}, "notes_on_the_results": {"notes": ["The free electrons' plasma energy is 3.69 eV (4.0 across c and 2.9 along c). The plasmon is given for light polarised across c, where the crystal conducts best. That polarisation's ε₁ first rises through zero at 6.49 eV, but with an ε₂ of 4.1 that is too damped to count as a plasmon. With such a loss a zero counts only if its width is under a fifth of its energy, and this one's width is 3.91 eV. That polarisation has no plasmon up to 24 eV.", "For light polarised across c, the ε₂ of the transitions between bands is already over 1 at 0.3 eV, the lowest energy that is looked at, so no onset is given.", "At 633 nm, by axis, ε is −3.6 + 20i across c and −21 + 25i along c. Depending on the polarisation, it reflects 58% across c and 75% along c, a contrast of 17 points.", "The absorption of a small sphere of it in water has no strong, clear peak between 0.5 and 5 eV, but rises to 87 μm² per μm³ by 5 eV. The sphere's plasmon needs ε₁ near −3.5 and a small ε₂.", "From 0.39 eV to 1.32 eV, ε₁ is negative for one polarisation and positive for another, and that is the widest of several such stretches. But to count as hyperbolic it has to be larger in size than ε₂ in both, and no such range is 0.05 eV wide. Within that stretch it comes nearest at 0.64 eV, where ε is −37 + 59i across c and 29 + 78i along c."]}, "run_times": {"this_property": ["r²SCAN single point with independent-particle optics (12 atoms, 256 k-points, 223 bands, k·p interpolation between the k-points): 2.5 min on 4 vCPUs (AMD EPYC)."]}}